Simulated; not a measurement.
{"formula": "LaRh3Si2", "space_group": "P6/mmm", "property": "surface energy and work function", "of": {"face": "(1 1 -2 1)", "terminations": ["Rh, with LaRh2Si2 at 1.11 Å beneath it as cut", "LaRh2Si2, with Rh at 1.11 Å beneath it as cut"]}, "method": {"name": "r²SCAN on a slab", "program": "dft", "known_error": "In our r²SCAN tests, work functions were 0.2 eV too low on average and up to 0.7 (37 faces of 16 crystals), and five elements' mean surface energies within 21% of measurement; compounds' are untested."}, "notes": ["The surface stress is rough: in our test on one face of a metal, it went from 0.8 to 1.9 N/m with the mesh and the thickness.", "The slab's two sides differ, so its energy and stress are their means, and any pair of numbers is in the order of the terminations.", "The slab is bare and stoichiometric. A learned potential (PET-OMat) chose its cut and starting positions, from which r²SCAN relaxed it, with its middle held. A reconstruction may have been missed, and no other thickness was tried.", "The remaining notes are on the crystal's structure and ground state.", "A real form can lie above another if it is made at high pressure or temperature. DFT can also misrank two forms, as r²SCAN puts rutile above anatase, and hcp Co above bcc."], "caution": "Some of these results are doubtful; see the notes after them.", "values": {"mean_surface_energy_J_per_m2": 1.61, "work_function_eV": [4.16, 4.06], "mean_tensile_surface_stress_averaged_over_directions_N_per_m": 2.1, "outer_atoms_move_out_from_slab_middle_A": [{"Rh": -0.45}, {"Si": 0.14, "La": 0.04, "Rh": -0.22}]}, "structure": {"cell": {"a": 5.625, "c": 3.635}, "sites": [["La", "1a", 0, 0, 0], ["Rh", "3g", 0.5, 0, 0.5], ["Si", "2c", "1/3", "2/3", 0]], "relaxed_in": "r²SCAN", "starting_structure": "a calculated one from the Materials Project", "slab": {"atoms": 30, "thickness_A": 11.1, "surface_cell": {"a": 6.7, "b": 6.7, "gamma": 93.3}}}, "ground_state": {"method": "r²SCAN", "program": "dft", "energy_above_hull_meV_per_atom": 44, "magnetic_order": "none"}, "notes_on_the_results": {"notes": ["Relaxed in a learned potential, the crystal itself gains a little by distorting, which may have lowered this surface energy by up to 0.06 J/m².", "The cut breaks 17.9 La–Rh (3.35 Å), 13.4 Rh–Si (2.44 Å), 8.9 La–Si (3.25 Å), 8.9 Rh–Rh (2.81 Å) and 2.2 La–La (3.63 Å) bonds per nm², for the two new faces together.", "Another cut of this face gives 1.59 J/m².", "The remaining notes are on the crystal's structure and ground state.", "The crystal lies 44 meV per atom above another structure of this formula, one from the Materials Project in space group Imma."]}, "run_times": {"this_property": ["The learned potential PET-OMat, first guess at the structure, which DFT may not use (6 atoms): 9 s on 4 vCPUs (Intel Xeon).", "The learned potential PET-OMat, screening and relaxations of candidate slabs, 3 runs (at most 112 atoms): from 49 s (1 face) to 4.7 min (11 faces) on 16 vCPUs (AMD EPYC), summing to 6.6 min.", "r²SCAN relaxation in a fixed cell, 6 runs (cell with vacuum): from 19 s (24 atoms, 49 k-points, 5 steps) to 2.5 min (36 atoms, 36 k-points, 11 steps) on 16 vCPUs (AMD EPYC), summing to 7.3 min.", "r²SCAN single point, 9 runs: from 14 s (24 atoms, 100 k-points, cell with vacuum) to 2.4 min (60 atoms, 45 k-points, cell with vacuum) on 16 vCPUs (AMD EPYC), summing to 8.0 min.", "r²SCAN single point, 3 runs (6 atoms): from 12 s (1,800 k-points) to 41 s (2,430 k-points) on 4 vCPUs, summing to 93 s.", "Together these used 6.0 vCPU-hours.", "These runs were for 6 cuts of its faces together."]}}